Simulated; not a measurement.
{"layers_of": "P", "formula": "P", "series": "Only the coverage changes.", "face": "Pt(111)", "about": "Part of a network of reactions for the thermal atomic layer deposition of Pt on itself. The slab was cut from the crystal at rev-vdW-DF2's lattice (a = 3.954 Å), and is 6.8 Å thick, with its lowest 50% of atoms held. In rev-vdW-DF2's tests of this slab with Cl, CO and an adatom, a finer k-mesh than the energies' moved an energy of adsorption by up to 0.02 eV (1.5%), a wider cell (where the site was the same) by 0.03 eV (1.7%), and more held layers by 0.04 eV (2.7%), where the percentages are of those energies' mean size.", "method": "Plane-wave PAW DFT in our DFT code. rev-vdW-DF2 made the structures and vibrations, from starts that learned potentials proposed, and r²SCAN+rVV10, optB88-vdW and RPBE are single points on those structures. optB88-vdW is close kin to rev-vdW-DF2, so their agreement shows little. RPBE has no dispersion, so it binds large fragments too weakly, to the slab and to each other. A star marks what is adsorbed. Energies are electronic, with no zero-point energy unless they say so. PET-MAD ran with D3 dispersion. The slab is Pt76, with its lowest 38 atoms held, in a cell of 1.29 nm² by 22.5 Å, with a dipole correction. Its k-mesh is 2×2 shifted for structures and 3×3 shifted for energies, which are extrapolated from a Gaussian smearing of 0.2 eV. Each energy had a search for lower electronic states. rev-vdW-DF2's also tested for a magnet, and the other methods have spin only where it found one. Each layer is the lowest that was found with every copy whole and touching the slab, and with no atom of the slab over about 1.8 Å from its site. It has to repeat with the cell, so an order that doesn't fit is missed. Copies may not come within bonding distance, of about 1.25 single bonds, except by metal, Si or B atoms, or as bare P. Nothing here tests a layer against breaking up, or against a compound of the film.", "known_errors": ["Against 9 binding energies of H, O and small molecules on Ru, Rh and Ir, derived from measurements, the mean absolute error was 0.33 eV (29% of the mean size) in rev-vdW-DF2, 0.49 (43%) in r²SCAN+rVV10, 0.33 (29%) in optB88-vdW and 0.29 (25%) in RPBE. In rev-vdW-DF2, all of them were too strong. RPBE's error is mostly that of NH₃ and two alkanes, which it binds too weakly or not at all. In rev-vdW-DF2, 7 differences between them of over 0.2 eV (0.61 on average) were 25% off, and 100% had the right sign. So rev-vdW-DF2 missed our pass mark (0.2 eV and 25%, with differences under 50% off and 85% right in sign). Trends between faces are barely tested. No measured case had a halogen, a precursor or a large ligand, or was on Mo or a compound.", "Against the 7 densest layers seen in vacuum on Ru and Rh, the mean absolute error was 0.10 of a layer (17% of the mean size) in rev-vdW-DF2, 0.14 (23%) in r²SCAN+rVV10, 0.10 (17%) in optB88-vdW and 0.08 (14%) in RPBE. Ours end where one more molecule binds by under 30 kT, partly at assumed temperatures, and Cl's and Br's were 56% and 31% too dense in rev-vdW-DF2, though slow sticking may limit the measured ones. Against 2 measured falls of binding with coverage on Ru, the mean absolute error was 0.18 eV (41% of the mean size) in rev-vdW-DF2, 0.15 (34%) in r²SCAN+rVV10, 0.18 (40%) in optB88-vdW and 0.07 (16%) in RPBE. So rev-vdW-DF2 met our pass mark (20% in the layers, and 0.2 eV and 50% in the falls). No measured case was of a large ligand, or on Mo or a compound.", "For 42 random fragments and faces, a search twice as long from another seed differed by 0.010 eV a copy on average over 216 counts (4% of their mean change with coverage), and 0.24 at worst, where no atom of the slab had moved by over 0.8 Å. Where one had, it was 0.037 eV a copy on average over 69 counts (11% of their mean change with coverage), and 0.23 at worst.", "In 54 random cases with no spin in the narrower cells, VASP's r²SCAN+rVV10 gave the changes in a copy's mean energy with coverage within 0.011 eV of this program's on average (2.4% of their mean size), and 0.05 eV at worst."], "search": "At each count the learned potential PET-MAD began 64 to 96 relaxations, of ordered and random arrangements and of changes to the lowest. Another learned potential also ranked the lowest, with short anneals. DFT relaxed up to 4 of each count, and a lower one may exist.", "reaction": "PH3(g) → P* + 1.5 H2(g)", "how_to_read": "A further copy's energy is the mean for those added since the row before. Structures have z from the clean slab's highest atom. Only the last listed copy vibrates, with everything else still, and it needn't be a typical one.", "clean_face_in_rev-vdW-DF2": {"sides_Å": [[12.19, 0.0], [-6.09, 10.55]], "repeats_of_its_smallest_cell": 19, "work_function_eV": 5.95, "highest_atoms_Å": "Pt -1.60 6.85 -2.30; Pt -1.92 9.63 -2.30; Pt 1.61 0.18 -2.30; Pt 1.29 2.96 -2.30; Pt 0.96 5.74 -2.30; Pt 0.64 8.51 -2.30; Pt 3.85 1.85 -2.30; Pt 3.53 4.63 -2.30; Pt 3.21 7.40 -2.30; Pt 2.89 10.18 -2.30; Pt 6.42 0.74 -2.30; Pt 6.10 3.52 -2.30; Pt 5.78 6.29 -2.30; Pt 5.45 9.07 -2.30; Pt 8.66 2.40 -2.30; Pt 8.34 5.18 -2.30; Pt -4.17 7.96 -2.30; Pt 11.23 1.29 -2.30; Pt -1.28 4.07 -2.30; Pt -3.20 6.67 0.00; Pt -3.52 9.45 0.00; Pt 0.01 0.00 0.00; Pt -0.31 2.78 0.00; Pt -0.63 5.56 0.00; Pt -0.96 8.34 0.00; Pt 2.25 1.67 0.00; Pt 1.93 4.45 0.00; Pt 1.61 7.23 0.00; Pt 1.29 10.01 0.00; Pt 4.82 0.56 0.00; Pt 4.50 3.34 0.00; Pt 4.18 6.12 0.00; Pt 3.86 8.89 0.00; Pt 7.06 2.23 0.00; Pt 6.74 5.01 0.00; Pt 6.42 7.78 0.00; Pt 9.63 1.12 0.00; Pt 9.31 3.89 0.00"}, "layers": [{"copies": 1, "per_nm²": 0.8, "each_further_copy_eV": {"rev-vdW-DF2": -2.35, "r²SCAN+rVV10": -2.55, "optB88-vdW": -2.27, "RPBE": -1.87, "range": "0.68 eV, 30% of their mean size (0.28 eV without RPBE)", "signs": "agree"}, "in_rev-vdW-DF2": {"copies_by_their_bonds": {"P to 3 Pt": 1}, "bonds_to_the_slab_Å": {"P–Pt": "2.26 to 2.27"}, "mean_bader_charge_e": 0.45, "work_function_eV": 5.81, "largest_move_of_a_slab_atom_Å": 0.15, "the_last_copy's_wavenumbers_cm-1": "262 263 364", "structure_Å": "P 0.33 4.26 1.62"}}, {"copies": 3, "per_nm²": 2.3, "each_further_copy_eV": {"rev-vdW-DF2": -2.18, "r²SCAN+rVV10": -2.36, "optB88-vdW": -2.09, "RPBE": -1.69, "range": "0.67 eV, 32% of their mean size (0.27 eV without RPBE)", "signs": "agree"}, "mean_of_all_copies_eV": {"rev-vdW-DF2": -2.23, "r²SCAN+rVV10": -2.42, "optB88-vdW": -2.15, "RPBE": -1.75}, "in_rev-vdW-DF2": {"copies_by_their_bonds": {"P to 3 Pt": 3}, "bonds_to_the_slab_Å": {"P–Pt": "2.26 to 2.27"}, "to_the_nearest_other_copy_Å": "5.60 to 5.85", "mean_bader_charge_e": 0.45, "work_function_eV": 5.53, "largest_move_of_a_slab_atom_Å": 0.14, "the_last_copy's_wavenumbers_cm-1": "259 261 371", "structure_Å": "P 0.97 5.76 1.63; P 8.68 2.40 1.62; P -2.89 10.90 1.65"}}, {"copies": 6, "per_nm²": 4.7, "each_further_copy_eV": {"rev-vdW-DF2": -1.99, "r²SCAN+rVV10": -2.15, "optB88-vdW": -1.9, "RPBE": -1.48, "range": "0.67 eV, 36% of their mean size (0.25 eV without RPBE)", "signs": "agree"}, "mean_of_all_copies_eV": {"rev-vdW-DF2": -2.11, "r²SCAN+rVV10": -2.29, "optB88-vdW": -2.03, "RPBE": -1.61}, "in_rev-vdW-DF2": {"copies_by_their_bonds": {"P to 3 Pt": 6}, "bonds_to_the_slab_Å": {"P–Pt": "2.27"}, "to_the_nearest_other_copy_Å": "4.26", "mean_bader_charge_e": 0.43, "work_function_eV": 5.24, "largest_move_of_a_slab_atom_Å": 0.12, "the_last_copy's_wavenumbers_cm-1": "255 259 374", "structure_Å": "P 8.66 2.40 1.65; P -2.57 8.15 1.66; P 2.26 8.70 1.66; P 5.78 6.29 1.65; P 3.85 1.84 1.65; P 0.32 4.24 1.66"}}, {"copies": 7, "per_nm²": 5.4, "each_further_copy_eV": {"rev-vdW-DF2": -1.33, "r²SCAN+rVV10": -1.44, "optB88-vdW": -1.23, "RPBE": -0.8, "range": "0.64 eV, 53% of their mean size (0.21 eV without RPBE)", "signs": "agree"}, "mean_of_all_copies_eV": {"rev-vdW-DF2": -2.0, "r²SCAN+rVV10": -2.17, "optB88-vdW": -1.91, "RPBE": -1.5}, "in_rev-vdW-DF2": {"copies_by_their_bonds": {"P to 3 Pt": 7}, "bonds_to_the_slab_Å": {"P–Pt": "2.26 to 2.32"}, "to_the_nearest_other_copy_Å": "3.65 to 4.29", "mean_bader_charge_e": 0.42, "work_function_eV": 5.17, "largest_move_of_a_slab_atom_Å": 0.28, "the_last_copy's_wavenumbers_cm-1": "252 264 370", "structure_Å": "P -3.91 8.02 1.70; P 11.24 1.28 1.65; P 4.65 7.56 1.71; P 7.70 3.71 1.67; P 0.96 5.73 1.67; P 3.70 2.06 1.70; P -0.20 9.68 1.70"}}, {"copies": 8, "per_nm²": 6.2, "each_further_copy_eV": {"rev-vdW-DF2": -0.94, "r²SCAN+rVV10": -1.0, "optB88-vdW": -0.84, "RPBE": -0.4, "range": "0.60 eV, 75% of their mean size (0.16 eV without RPBE)", "signs": "agree"}, "mean_of_all_copies_eV": {"rev-vdW-DF2": -1.87, "r²SCAN+rVV10": -2.02, "optB88-vdW": -1.78, "RPBE": -1.36}, "in_rev-vdW-DF2": {"copies_by_their_bonds": {"P to 3 Pt": 8}, "bonds_to_the_slab_Å": {"P–Pt": "2.25 to 2.32"}, "to_the_nearest_other_copy_Å": "3.51 to 4.12", "mean_bader_charge_e": 0.4, "work_function_eV": 5.14, "largest_move_of_a_slab_atom_Å": 0.28, "the_last_copy's_wavenumbers_cm-1": "247 268 367", "structure_Å": "P 0.73 8.79 1.76; P -2.77 8.09 1.70; P 4.51 10.38 1.67; P 5.90 6.53 1.76; P -0.99 4.13 1.70; P 3.88 1.85 1.66; P 7.67 3.49 1.76; P 2.49 5.72 1.74"}}, {"copies": 9, "per_nm²": 7.0, "each_further_copy_eV": {"rev-vdW-DF2": -0.78, "r²SCAN+rVV10": -0.85, "optB88-vdW": -0.65, "RPBE": -0.2, "range": "0.65 eV, 105% of their mean size (0.20 eV without RPBE)", "signs": "agree"}, "mean_of_all_copies_eV": {"rev-vdW-DF2": -1.75, "r²SCAN+rVV10": -1.89, "optB88-vdW": -1.65, "RPBE": -1.23}, "in_rev-vdW-DF2": {"copies_by_their_bonds": {"P to 3 Pt": 9}, "bonds_to_the_slab_Å": {"P–Pt": "2.25 to 2.36"}, "to_the_nearest_other_copy_Å": "3.09 to 3.57", "mean_bader_charge_e": 0.39, "work_function_eV": 5.12, "largest_move_of_a_slab_atom_Å": 0.28, "the_last_copy's_wavenumbers_cm-1": "247 266 370", "structure_Å": "P 0.61 4.21 1.75; P -1.42 7.07 1.74; P 6.49 0.98 1.77; P 5.55 9.27 1.75; P 2.99 0.31 1.71; P 7.47 6.44 1.81; P 4.93 4.70 1.69; P 10.05 2.47 1.70; P 2.17 8.47 1.75"}}, {"copies": 12, "per_nm²": 9.3, "mean_of_all_copies_eV": {"rev-vdW-DF2": -1.38, "r²SCAN+rVV10": -1.48, "optB88-vdW": -1.28, "RPBE": -0.87}, "in_rev-vdW-DF2": {"copies_by_their_bonds": {"P to 3 Pt": 12}, "bonds_to_the_slab_Å": {"P–Pt": "2.24 to 2.44"}, "to_the_nearest_other_copy_Å": "2.39 to 3.20", "contacts_of_bonding_length_between_copies": {"P–P": 3}, "mean_bader_charge_e": 0.32, "work_function_eV": 5.11, "largest_move_of_a_slab_atom_Å": 1.25, "the_last_copy's_wavenumbers_cm-1": "231 250 319", "structure_Å": "P 7.40 6.53 1.74; P 3.09 0.02 1.70; P 10.25 2.38 1.72; P 5.35 5.21 1.97; P 0.51 4.17 1.84; P 6.02 1.61 1.88; P 0.05 7.46 1.70; P 5.96 9.38 1.93; P 3.08 6.88 2.00; P 2.37 10.47 1.91; P 2.61 3.03 1.99; P -2.43 5.41 1.77"}}, {"copies": 15, "per_nm²": 11.7, "mean_of_all_copies_eV": {"rev-vdW-DF2": -1.12, "r²SCAN+rVV10": -1.18, "optB88-vdW": -1.04, "RPBE": -0.63}, "in_rev-vdW-DF2": {"copies_by_their_bonds": {"P to 2 Pt": 8, "P to 3 Pt": 7}, "bonds_to_the_slab_Å": {"P–Pt": "2.25 to 2.52"}, "to_the_nearest_other_copy_Å": "2.23 to 3.02", "contacts_of_bonding_length_between_copies": {"P–P": 9}, "mean_bader_charge_e": 0.24, "work_function_eV": 4.95, "largest_move_of_a_slab_atom_Å": 1.28, "the_last_copy_is_bonded": "P to 2 Pt", "the_last_copy's_wavenumbers_cm-1": "239 275 306", "structure_Å": "P 3.01 7.77 1.99; P -2.67 6.30 2.22; P -2.08 8.46 2.22; P 3.28 4.18 1.95; P 7.96 3.82 1.68; P 5.17 1.84 1.67; P 4.87 10.00 1.98; P 2.21 1.22 2.22; P -0.01 1.47 2.06; P 0.80 7.08 2.37; P 8.28 0.76 1.70; P 0.06 9.17 2.13; P 0.42 4.00 1.93; P 6.29 6.26 2.01; P -5.54 8.62 2.28"}}, {"copies": 19, "per_nm²": 14.8, "mean_of_all_copies_eV": {"rev-vdW-DF2": -0.88, "r²SCAN+rVV10": -0.92, "optB88-vdW": -0.81, "RPBE": -0.4}, "in_rev-vdW-DF2": {"copies_by_their_bonds": {"P to 1 Pt": 12, "P to 3 Pt": 5, "P to 2 Pt": 2}, "bonds_to_the_slab_Å": {"P–Pt": "2.23 to 2.68"}, "to_the_nearest_other_copy_Å": "2.20 to 2.58", "contacts_of_bonding_length_between_copies": {"P–P": 23}, "mean_bader_charge_e": 0.16, "work_function_eV": 4.71, "largest_move_of_a_slab_atom_Å": 1.72, "the_last_copy_is_bonded": "P to 1 Pt", "the_last_copy's_wavenumbers_cm-1": "300 314 365", "structure_Å": "P -0.90 6.35 2.72; P 3.54 0.61 1.74; P 3.91 8.23 2.16; P 8.55 2.35 3.23; P -3.93 5.78 1.93; P 1.08 2.59 1.71; P -1.07 8.52 2.20; P 4.83 2.90 2.36; P 6.09 8.47 2.49; P -1.10 3.93 1.98; P -3.21 9.13 2.39; P 2.32 4.75 2.75; P 2.44 9.48 3.27; P 5.97 4.88 2.60; P -0.23 0.19 2.36; P 1.09 6.30 1.77; P 6.74 1.57 2.12; P 4.05 5.98 2.15; P 9.66 0.59 2.30"}}], "denser_layers": "With 20 copies PET-MAD's relaxations left no such layer: one of the slab's atoms left its site (26 starts); a copy rose out of contact with the slab (6 starts). DFT didn't try that count. So the last row is where the search ended, and a real layer may saturate before or after it.", "whether_the_methods_agree_on_further_copies": {"margin_eV": 0.05, "on_each_member's_sign": {"agree": 6, "disagree": 0}, "on_each_pair's_order": {"agree": 15, "disagree": 0}}, "doubts": ["Some of these results are doubtful; see the notes after them."], "notes_on_the_results": {"doubts": ["With 12, 15, 19 in the cell, atoms of the slab move by up to 1.7 Å, which the listed structures don't show. So those energies include a lifting of atoms or a rebuilding of the face, which wasn't searched for itself. They can lie several eV a cell above the lowest, so no further copy's energy is listed between such a row and the next."]}, "run_times": ["a search for a fragment's layers with the learned potential PET-MAD (98 atoms): 2,161 s on 16 vCPUs (Intel Xeon).", "anneals by molecular dynamics, and relaxations with a learned potential, and not DFT, 9 runs (77 to 95 atoms): 26 to 113 s each on one shared H100.", "relaxations with a learned potential, and not DFT, 9 runs (77 to 95 atoms): 1 to 2 s each on one shared H100.", "rev-vdW-DF2 relaxation of a slab in our DFT code, 36 runs (76 to 95 atoms): 61 to 646 s each on 16 vCPUs (AMD EPYC, Intel Xeon).", "rev-vdW-DF2 single point on a slab in our DFT code, with a search for lower electronic states, 11 runs (76 to 95 atoms): 46 to 1,351 s each on 16 vCPUs (AMD EPYC, Intel Xeon).", "r²SCAN+rVV10 single point on a slab in our DFT code, with a search for lower electronic states, 10 runs (76 to 95 atoms): 150 to 675 s each on 16 vCPUs (AMD EPYC, Intel Xeon).", "optB88-vdW single point on a slab in our DFT code, with a search for lower electronic states, 10 runs (76 to 95 atoms): 55 to 177 s each on 16 vCPUs (AMD EPYC, Intel Xeon).", "RPBE single point on a slab in our DFT code, with a search for lower electronic states, 10 runs (76 to 95 atoms): 39 to 113 s each on 16 vCPUs (AMD EPYC, Intel Xeon).", "rev-vdW-DF2 force constants of an adsorbate by finite differences in our DFT code, 9 runs (77 to 95 atoms): 119 to 310 s each on 16 vCPUs (AMD EPYC, Intel Xeon)."]}